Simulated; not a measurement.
{"material": "amorphous SiO₂/largely crystalline HfO₂ with an oxide layer of Cs", "family": "dipole layers between amorphous silica and largely crystalline hafnia", "design": {"dopant": "Cs", "codopant": null, "share": 50}, "added_cations_1e14_per_cm2": {"Cs": 7.26}, "method": "Learned potentials made this structure. NEP89 quenched the two films, and PET-MAD relaxed them, and then, with every mass set to 25 u, melted the middle of the stack at 5000 K, held it at 3200 K for 4.5 ps, cooled it to 1400 K in 9 ps and then to 100 K, and relaxed it. r²SCAN at 500 eV (PAW, Γ point, dipole correction) then relaxed it for up to 12 steps, towards 0.12 eV/Å. Atoms tagged 0 stayed where the potentials put them, and those tagged 2 moved as one body. The undoped stacks' and crystalline oxides' values were calculated beforehand in the DFT code, with the same PAW files. A threshold shift is the vacuum step of a blank, which is the same stack with a layer of HfO₂, less this stack's.", "check_against_measurements": "This method missed its check: for six elements, differences between mean shifts were 0.32 V off, where 0.25 was allowed and predicting no change gives 0.44. That supports a large change's direction, and not its size. The other quantities are unchecked. No measured shift was compared for Cs.", "limits": "There is no silicon channel, gate metal or fixed charge, and the layer was put at the interface by hand. The potentials have no explicit long-range electrostatics. PET-MAD's energies favour large dipoles more than r²SCAN's do, so it probably exaggerates differences between layers. The slab's free faces can set its gap. The melt's height is fixed by an assumed volume for each oxide, which the added thickness mostly repeats.", "note": "This is one small glass. Its step scatters from glass to glass by 0.6 to 1.2 V, depending on the layer, so only the mean of many is a prediction. A state's shares are as the DFT code divides it among the atoms, and another division would give other shares.", "zero_of_the_shifts": "The blank only adds HfO₂ to HfO₂, which should shift nothing, yet its vacuum step lies 0.26 ± 0.05 V from that of the stack with no layer, for an unknown cause. So the zero of these shifts is unsure by about that much, and those from the blank were mostly more negative than the measured ones.", "threshold_shift_of_all_cells_V": {"mean": -2.41, "standard_error": 0.131, "cells": 118, "mean_from_the_stack_with_no_layer": -2.133}, "r2SCAN": {"vacuum_step_hafnia_less_silica_eV": 3.277, "slab_gap_eV": 0.555, "highest_filled_state_shares": {"O": 0.96, "Si": 0.0, "Hf": 0.04, "Cs": 0.0}, "lowest_empty_state_shares": {"O": 0.61, "Si": 0.21, "Hf": 0.0, "Cs": 0.18}, "threshold_shift_V": -5.135, "largest_force_left_eV_per_angstrom": 0.642, "dopants": {"Cs": {"effective_coordination_number": 2.77, "oxygen_bond_angstrom": 2.77, "share_of_its_oxygens_on_Si": 0.28, "share_of_its_oxygens_on_Hf": 0.72}}, "Si_O_Si_bridges": 47, "oxygens_on_one_Si": 2, "O_O_bonds": 0}, "structure_from_the_learned_potentials": {"cell_angstrom": [10.5, 10.5, 31.0], "elements": "O O Si O Si O O O O O Si Si O O O O O O O Si O O Si O O O O O Si O O O O Si O Si O Si O O Si O O O Si O O O Si O Si Si Si Si Si O O O O O O O O O Si Si Si Si O Si O Si Hf O O O Hf Hf O O O O O O Hf Hf O O O O O O O O O O O O O O O Hf Hf O O Hf Hf O O Hf Hf O O O Hf O O Hf Hf Hf O Hf O O O O O Hf O O Hf Hf O Hf O O O O Hf Hf O O Hf Hf Cs Cs Cs O O O O Cs Cs Cs Cs Cs", "tags": "000100110111100000111011001101010000010101100100101111111100111110000000112212212121222121111221222222112111122221221122112121122211211112121112111111111111", "positions_angstrom": [[3.497, 2.172, 6.489], [4.709, 10.22, 8.816], [0.591, 2.062, 8.851], [7.543, 2.598, 9.576], [2.102, 1.363, 6.499], [1.678, 7.81, 5.391], [0.58, 2.074, 10.474], [3.178, 2.935, 10.763], [9.574, 1.588, 8.507], [8.582, 0.446, 10.712], [6.962, 4.027, 9.95], [9.394, 5.195, 11.608], [5.562, 3.802, 10.716], [1.025, 2.388, 5.834], [9.637, 4.157, 6.582], [4.038, 8.484, 6.043], [7.383, 0.137, 8.458], [5.687, 0.768, 6.649], [4.49, 8.694, 11.056], [4.316, 3.449, 9.732], [10.248, 5.926, 10.44], [10.448, 8.305, 9.124], [4.55, 10.154, 10.422], [7.989, 4.704, 10.996], [1.365, 6.654, 7.772], [8.922, 6.267, 8.203], [8.302, 7.689, 10.413], [2.293, 7.325, 9.978], [2.509, 8.99, 6.149], [8.637, 9.198, 12.63], [2.26, 10.498, 5.624], [5.755, 0.409, 11.185], [4.19, 7.248, 8.42], [8.236, 1.189, 9.326], [9.948, 6.637, 5.856], [6.011, 10.142, 7.79], [7.526, 5.428, 6.162], [3.651, 6.38, 9.636], [5.747, 3.474, 6.564], [4.079, 7.276, 13.37], [4.978, 2.168, 7.104], [9.005, 6.457, 12.634], [10.236, 3.903, 12.256], [4.911, 2.234, 8.747], [9.001, 5.64, 6.711], [6.548, 7.501, 12.366], [5.216, 6.1, 6.524], [1.629, 1.094, 8.048], [0.299, 2.338, 12.027], [0.963, 3.523, 8.211], [4.918, 7.487, 12.065], [9.474, 7.043, 9.482], [5.646, 0.604, 12.842], [3.184, 1.76, 11.867], [8.096, 7.744, 12.022], [3.626, 4.806, 9.126], [4.521, 6.265, 11.001], [1.779, 2.04, 12.708], [6.573, 4.87, 8.617], [2.074, 9.091, 7.702], [7.259, 1.038, 13.057], [3.157, 0.365, 11.012], [9.83, 1.241, 12.773], [4.463, 1.84, 12.866], [8.516, 0.331, 12.3], [6.244, 4.941, 7.01], [4.938, 7.596, 7.052], [1.471, 7.997, 8.697], [6.199, 8.6, 7.324], [1.042, 6.544, 6.173], [1.518, 5.007, 5.889], [0.704, 3.779, 6.609], [9.873, 9.199, 21.423], [8.136, 2.839, 21.191], [6.408, 6.573, 23.794], [9.908, 4.05, 23.604], [6.344, 3.845, 21.426], [8.158, 5.457, 24.086], [8.154, 9.336, 25.539], [8.183, 10.393, 21.904], [6.408, 4.048, 23.602], [9.98, 5.21, 20.054], [2.908, 6.572, 23.795], [10.363, 10.302, 19.8], [4.657, 5.458, 24.086], [1.156, 0.21, 24.071], [8.161, 6.898, 25.606], [8.147, 1.272, 17.417], [9.907, 1.329, 23.786], [2.712, 7.737, 19.894], [4.622, 6.794, 18.012], [6.097, 2.566, 19.657], [4.596, 5.221, 21.89], [4.655, 9.337, 25.543], [4.658, 6.897, 25.609], [1.21, 5.228, 21.995], [6.405, 9.3, 23.59], [4.656, 4.084, 25.555], [9.908, 6.575, 23.784], [4.656, 1.642, 25.6], [9.908, 9.303, 23.588], [6.408, 8.047, 25.176], [4.696, 6.604, 19.946], [4.636, 10.494, 21.984], [2.908, 9.298, 23.589], [8.175, 6.478, 20.399], [9.909, 3.762, 21.442], [1.17, 2.713, 21.744], [8.15, 5.209, 21.984], [1.157, 5.458, 24.084], [9.908, 8.045, 25.171], [1.158, 4.084, 25.556], [1.157, 1.641, 25.602], [4.649, 2.688, 21.769], [2.908, 8.046, 25.176], [2.907, 1.324, 23.784], [9.906, 7.645, 19.888], [4.644, 1.227, 20.351], [9.908, 2.791, 25.184], [6.407, 2.79, 25.182], [2.926, 10.473, 19.968], [1.203, 1.226, 20.34], [8.156, 4.083, 25.558], [10.19, 2.496, 19.652], [2.906, 4.048, 23.6], [4.698, 8.034, 21.456], [1.122, 7.994, 21.856], [4.656, 0.208, 24.07], [1.153, 6.896, 25.606], [6.407, 1.325, 23.788], [8.138, 2.4, 18.984], [2.939, 3.887, 21.426], [8.157, 1.641, 25.604], [2.921, 9.073, 21.467], [1.179, 0.014, 21.98], [6.383, 5.266, 20.008], [8.199, 7.909, 21.764], [1.156, 9.336, 25.542], [1.133, 6.558, 20.481], [8.157, 0.211, 24.07], [6.039, 10.378, 19.81], [6.651, 7.731, 19.798], [6.485, 9.178, 21.351], [2.907, 2.79, 25.18], [2.797, 4.895, 13.178], [0.784, 4.173, 17.713], [3.022, 9.099, 17.532], [2.792, 5.232, 19.898], [2.921, 2.452, 19.802], [5.203, 9.951, 13.775], [8.199, 3.996, 17.951], [5.912, 7.677, 15.621], [8.504, 9.208, 17.82], [1.681, 8.915, 12.764], [8.276, 2.947, 15.386], [5.113, 4.06, 17.535]]}, "structure_after_r2SCAN": {"cell_angstrom": [10.5, 10.5, 31.0], "elements": "O O Si O Si O O O O O Si Si O O O O O O O Si O O Si O O O O O Si O O O O Si O Si O Si O O Si O O O Si O O O Si O Si Si Si Si Si O O O O O O O O O Si Si Si Si O Si O Si Hf O O O Hf Hf O O O O O O Hf Hf O O O O O O O O O O O O O O O Hf Hf O O Hf Hf O O Hf Hf O O O Hf O O Hf Hf Hf O Hf O O O O O Hf O O Hf Hf O Hf O O O O Hf Hf O O Hf Hf Cs Cs Cs O O O O Cs Cs Cs Cs Cs", "tags": "000100110111100000111011001101010000010101100100101111111100111110000000112212212121222121111221222222112111122221221122112121122211211112121112111111111111", "positions_angstrom": [[3.497, 2.172, 6.489], [4.709, 10.22, 8.816], [0.591, 2.062, 8.851], [7.533, 2.6, 9.526], [2.102, 1.363, 6.499], [1.678, 7.81, 5.391], [0.598, 2.102, 10.466], [3.192, 2.911, 10.721], [9.574, 1.588, 8.507], [8.602, 0.462, 10.699], [6.974, 4.023, 9.952], [9.413, 5.211, 11.608], [5.581, 3.791, 10.72], [1.025, 2.388, 5.834], [9.637, 4.157, 6.582], [4.038, 8.484, 6.043], [7.383, 0.137, 8.458], [5.687, 0.768, 6.649], [4.551, 8.693, 11.05], [4.329, 3.461, 9.737], [10.247, 5.923, 10.414], [10.448, 8.305, 9.124], [4.534, 10.156, 10.438], [8.02, 4.689, 10.97], [1.365, 6.654, 7.772], [8.922, 6.267, 8.203], [8.301, 7.699, 10.404], [2.305, 7.324, 9.948], [2.509, 8.99, 6.149], [8.62, 9.227, 12.61], [2.26, 10.498, 5.624], [5.751, 0.448, 11.146], [4.19, 7.248, 8.42], [8.236, 1.189, 9.326], [9.948, 6.637, 5.856], [6.011, 10.142, 7.79], [7.526, 5.428, 6.162], [3.652, 6.381, 9.653], [5.747, 3.474, 6.564], [4.11, 7.236, 13.374], [4.978, 2.168, 7.104], [9.007, 6.465, 12.612], [10.244, 3.925, 12.243], [4.911, 2.234, 8.747], [9.001, 5.64, 6.711], [6.56, 7.484, 12.336], [5.216, 6.1, 6.524], [1.629, 1.094, 8.048], [0.335, 2.378, 12.03], [0.963, 3.523, 8.211], [4.931, 7.472, 12.068], [9.473, 7.049, 9.493], [5.707, 0.647, 12.811], [3.185, 1.771, 11.853], [8.103, 7.76, 12.027], [3.65, 4.811, 9.106], [4.555, 6.261, 10.982], [1.818, 2.132, 12.711], [6.573, 4.87, 8.617], [2.074, 9.091, 7.702], [7.301, 1.116, 12.99], [3.15, 0.341, 11.061], [9.882, 1.257, 12.739], [4.469, 1.839, 12.857], [8.563, 0.357, 12.297], [6.244, 4.941, 7.01], [4.938, 7.596, 7.052], [1.471, 7.997, 8.697], [6.199, 8.6, 7.324], [1.042, 6.544, 6.173], [1.518, 5.007, 5.889], [0.704, 3.779, 6.609], [10.185, 10.307, 21.298], [8.427, 3.914, 21.021], [6.723, 7.692, 23.649], [10.223, 5.169, 23.459], [6.663, 4.933, 21.311], [8.473, 6.577, 23.941], [8.468, 10.456, 25.395], [8.515, 11.501, 21.721], [6.723, 5.168, 23.457], [10.261, 6.286, 19.89], [3.222, 7.692, 23.65], [10.717, 11.373, 19.62], [4.972, 6.578, 23.941], [1.471, 1.329, 23.927], [8.476, 8.017, 25.461], [8.394, 2.195, 17.368], [10.222, 2.449, 23.641], [3.083, 8.798, 19.802], [4.845, 7.706, 17.949], [6.385, 3.666, 19.509], [4.882, 6.353, 21.671], [4.97, 10.457, 25.399], [4.972, 8.016, 25.464], [1.499, 6.32, 21.842], [6.72, 10.42, 23.445], [4.971, 5.203, 25.41], [10.223, 7.694, 23.639], [4.97, 2.761, 25.456], [10.223, 10.423, 23.443], [6.723, 9.167, 25.032], [5.055, 7.677, 19.934], [4.954, 11.592, 21.839], [3.222, 10.418, 23.445], [8.494, 7.583, 20.283], [10.198, 4.858, 21.322], [1.462, 3.808, 21.559], [8.468, 6.286, 21.832], [1.471, 6.577, 23.94], [10.223, 9.165, 25.026], [1.473, 5.203, 25.412], [1.472, 2.761, 25.458], [4.945, 3.804, 21.628], [3.222, 9.166, 25.032], [3.221, 2.444, 23.64], [10.223, 8.731, 19.736], [4.944, 2.304, 20.242], [10.222, 3.91, 25.039], [6.722, 3.91, 25.037], [3.245, 11.546, 19.834], [1.515, 2.322, 20.175], [8.471, 5.203, 25.413], [10.456, 3.57, 19.455], [3.22, 5.168, 23.456], [5.049, 9.136, 21.355], [1.434, 9.093, 21.697], [4.97, 1.328, 23.925], [1.467, 8.016, 25.461], [6.722, 2.444, 23.643], [8.386, 3.457, 18.847], [3.218, 4.979, 21.292], [8.472, 2.761, 25.46], [3.238, 10.164, 21.363], [1.49, 1.122, 21.811], [6.735, 6.339, 19.855], [8.51, 9.007, 21.622], [1.471, 10.456, 25.398], [1.449, 7.644, 20.342], [8.472, 1.331, 23.926], [6.322, 11.478, 19.655], [6.963, 8.82, 19.611], [6.829, 10.306, 21.212], [3.222, 3.91, 25.035], [3.556, 4.672, 14.06], [0.804, 5.33, 17.569], [3.588, 10.172, 17.538], [3.016, 6.269, 19.721], [3.243, 3.526, 19.619], [5.318, 9.971, 13.758], [8.445, 4.947, 17.618], [6.807, 7.922, 16.204], [9.306, 10.272, 17.578], [2.529, 9.35, 13.998], [8.116, 3.67, 15.314], [4.872, 4.94, 17.67]]}, "run_times": ["melt and quench of 2 cells with the learned potential PET-MAD, 64 runs (156 atoms): 2,062 to 5,764 s each on 4 vCPUs (AMD EPYC, Intel Xeon).", "r²SCAN relaxation, 125 runs (156 atoms): 145 to 1,074 s each on 16 vCPUs (AMD EPYC, Intel Xeon).", "HSE06 single point, 4 runs (156 atoms): 440 to 993 s each on 16 vCPUs (AMD EPYC, Intel Xeon)."]}